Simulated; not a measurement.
{"material": "amorphous Si₀.₉Be₀.₁O₁.₁₆N₀.₅ on GaN", "family": "amorphous insulators on GaN and silicon carbide", "design": {"channel": "GaN", "host": "Si", "guest": "Be", "share": 0.1, "nitrogen": 0.3}, "what": "one periodic stack of amorphous Si₀.₉Be₀.₁O₁.₁₆N₀.₅ and GaN(0001), with two interfaces", "formula": "Be5Ga120H18N146O63Si44", "method": "Quenched from the melt with the learned potential PET-MAD, and partly relaxed in r²SCAN with the channel's inner planes held. The barriers use this stack's line-up, HSE06 edges for the channel, and dielectric-dependent PBE0 edges for the vibrating glass. The channel is two mirrored halves, whose backs are capped with hydrogen and face each other across a gap.", "check_against_measurements": {"summary": "Barriers for holes were compared with 18 photoemission values from three groups, mostly of simple oxides on GaN. A change of insulator within one group's values was 0.63 eV off, against 1.03 eV for predicting no change, but among the metal oxides alone it was hardly better than predicting no change. Barriers for electrons failed the same check (1.6 eV off, no better than no change), and oxynitrides, the interface's own dipole and the other properties are unchecked.", "properties": {"barrier for holes": {"bar": "missed, with an error in a change of 0.63 eV, where 0.5 was allowed and predicting no change gives 1.03", "least_change_taken_as_resolved": "0.65 eV"}}, "failed": {"barrier for electrons": "an error in a change of 1.63 eV, against a bar of 0.50 and 1.60 for predicting no change"}}, "known_limit": "Against 12 measured cases on GaN and SiC, ten of this method's conduction edges were within about 0.8 eV, as often high as low. MgO's was about 3 eV too low, and that of an oxide of Al and Ti 1.5 eV too high. So a change in the barrier for electrons between insulators was no better than predicting none.", "caveats": ["By our own rule, a cell is partly crystallised if its cations' strongest Bragg peak is over half a perfect crystal's. Glassy ones have 0.15 to 0.4 of it, and some lie between.", "The hybrid's gaps of these glasses can miss those of real films by about 2 eV either way. Silica's is 9.9 eV against a measured 8.9 (Afanas'ev and Stesmans, 2000), and MgO's barriers on GaN are 2.3 eV for holes and 0.1 for electrons, against a measured 1.2 and 2.8 (Supardan and colleagues, 2019)."], "against_photoemission": "This very pair wasn't compared. In the check's SiO₂ on GaN, the barrier for holes is within 0.1 eV of the median of 2 series of measurements (whose values span 1.2 eV). Nitrogen moves the valence edge, and this design may miss by another amount.", "quench_ps": 13.8, "partly_crystallised": false, "strongest_bragg_peak_of_the_cations": 0.206, "barriers_ev": {"electrons": null, "holes": null}, "r2scan_gap_at_one_k_point_ev": 0.277, "largest_force_left_ev_angstrom": 0.05, "structure_from_learned_potential": {"lattice_angstrom": [[9.567, 5.524, 0.0], [-9.567, 5.524, 0.0], [0.0, 0.0, 46.724]], "sites_fractional": [["Ga", 0.0083, 0.4961, 0.6029], ["Ga", 0.1688, 0.8342, 0.5967], ["Ga", 0.0037, 0.9959, 0.603], ["Ga", 0.156, 0.3227, 0.5987], ["Ga", 0.3318, 0.6654, 0.5978], ["Ga", 0.3325, 0.1689, 0.6016], ["Ga", 0.4948, 0.5009, 0.5997], ["Ga", 0.6692, 0.8352, 0.5956], ["Ga", 0.5035, 0.0108, 0.5979], ["Ga", 0.6644, 0.34, 0.5995], ["Ga", 0.8305, 0.6634, 0.6009], ["Ga", 0.8302, 0.1799, 0.6037], ["N", 0.1663, 0.6661, 0.5864], ["N", 0.3336, 0.003, 0.5855], ["N", 0.1653, 0.1622, 0.5866], ["N", 0.323, 0.4945, 0.5864], ["N", 0.5011, 0.8368, 0.5876], ["N", 0.4925, 0.3353, 0.5854], ["N", 0.665, 0.6672, 0.5859], ["N", 0.8364, 0.0063, 0.5903], ["N", 0.6675, 0.1743, 0.585], ["N", 0.8404, 0.5016, 0.5879], ["N", 0.9974, 0.8297, 0.5871], ["N", 0.9967, 0.33, 0.5857], ["Ga", 0.1651, 0.6652, 0.5443], ["Ga", 0.3339, 0.0018, 0.5441], ["Ga", 0.1674, 0.1661, 0.545], ["Ga", 0.3317, 0.4981, 0.5445], ["Ga", 0.4998, 0.8343, 0.544], ["Ga", 0.4986, 0.3328, 0.5444], ["Ga", 0.6666, 0.6654, 0.544], ["Ga", 0.8361, 0.0037, 0.5457], ["Ga", 0.6682, 0.1687, 0.5443], ["Ga", 0.8348, 0.4997, 0.5457], ["Ga", 0.9987, 0.8329, 0.5449], ["Ga", 0.999, 0.333, 0.5447], ["N", 0.0, 0.5, 0.5312], ["N", 0.1667, 0.8333, 0.5312], ["N", 0.0, 0.0, 0.5312], ["N", 0.1667, 0.3333, 0.5312], ["N", 0.3333, 0.6667, 0.5312], ["N", 0.3333, 0.1667, 0.5312], ["N", 0.5, 0.5, 0.5312], ["N", 0.6667, 0.8333, 0.5312], ["N", 0.5, 0.0, 0.5312], ["N", 0.6667, 0.3333, 0.5312], ["N", 0.8333, 0.6667, 0.5312], ["N", 0.8333, 0.1667, 0.5312], ["Ga", 0.0, 0.5, 0.4893], ["Ga", 0.1667, 0.8333, 0.4893], ["Ga", 0.0, 0.0, 0.4893], ["Ga", 0.1667, 0.3333, 0.4893], ["Ga", 0.3333, 0.6667, 0.4893], ["Ga", 0.3333, 0.1667, 0.4893], ["Ga", 0.5, 0.5, 0.4893], ["Ga", 0.6667, 0.8333, 0.4893], ["Ga", 0.5, 0.0, 0.4893], ["Ga", 0.6667, 0.3333, 0.4893], ["Ga", 0.8333, 0.6667, 0.4893], ["Ga", 0.8333, 0.1667, 0.4893], ["N", 0.1667, 0.6667, 0.4756], ["N", 0.3333, 1.0, 0.4756], ["N", 0.1667, 0.1667, 0.4756], ["N", 0.3333, 0.5, 0.4756], ["N", 0.5, 0.8333, 0.4756], ["N", 0.5, 0.3333, 0.4756], ["N", 0.6667, 0.6667, 0.4756], ["N", 0.8333, 1.0, 0.4756], ["N", 0.6667, 0.1667, 0.4756], ["N", 0.8333, 0.5, 0.4756], ["N", 0.0, 0.8333, 0.4756], ["N", 1.0, 0.3333, 0.4756], ["Ga", 0.1667, 0.6667, 0.4337], ["Ga", 0.3333, 1.0, 0.4337], ["Ga", 0.1667, 0.1667, 0.4337], ["Ga", 0.3333, 0.5, 0.4337], ["Ga", 0.5, 0.8333, 0.4337], ["Ga", 0.5, 0.3333, 0.4337], ["Ga", 0.6667, 0.6667, 0.4337], ["Ga", 0.8333, 1.0, 0.4337], ["Ga", 0.6667, 0.1667, 0.4337], ["Ga", 0.8333, 0.5, 0.4337], ["Ga", 0.0, 0.8333, 0.4337], ["Ga", 1.0, 0.3333, 0.4337], ["N", 0.0, 0.5, 0.42], ["N", 0.1667, 0.8333, 0.42], ["N", 0.0, 0.0, 0.42], ["N", 0.1667, 0.3333, 0.42], ["N", 0.3333, 0.6667, 0.42], ["N", 0.3333, 0.1667, 0.42], ["N", 0.5, 0.5, 0.42], ["N", 0.6667, 0.8333, 0.42], ["N", 0.5, 0.0, 0.42], ["N", 0.6667, 0.3333, 0.42], ["N", 0.8333, 0.6667, 0.42], ["N", 0.8333, 0.1667, 0.42], ["Ga", 0.0, 0.5, 0.3782], ["Ga", 0.1667, 0.8333, 0.3782], ["Ga", 0.0, 0.0, 0.3782], ["Ga", 0.1667, 0.3333, 0.3782], ["Ga", 0.3333, 0.6667, 0.3782], ["Ga", 0.3333, 0.1667, 0.3782], ["Ga", 0.5, 0.5, 0.3782], ["Ga", 0.6667, 0.8333, 0.3782], ["Ga", 0.5, 0.0, 0.3782], ["Ga", 0.6667, 0.3333, 0.3782], ["Ga", 0.8333, 0.6667, 0.3782], ["Ga", 0.8333, 0.1667, 0.3782], ["N", 0.1667, 0.6667, 0.3645], ["N", 0.3333, 1.0, 0.3645], ["N", 0.1667, 0.1667, 0.3645], ["N", 0.3333, 0.5, 0.3645], ["N", 0.5, 0.8333, 0.3645], ["N", 0.5, 0.3333, 0.3645], ["N", 0.6667, 0.6667, 0.3645], ["N", 0.8333, 1.0, 0.3645], ["N", 0.6667, 0.1667, 0.3645], ["N", 0.8333, 0.5, 0.3645], ["N", 0.0, 0.8333, 0.3645], ["N", 1.0, 0.3333, 0.3645], ["H", 0.3333, 1.0, 0.3426], ["H", 0.1667, 0.1667, 0.3426], ["H", 0.3333, 0.5, 0.3426], ["H", 0.5, 0.8333, 0.3426], ["H", 0.6667, 0.6667, 0.3426], ["H", 0.6667, 0.1667, 0.3426], ["H", 0.8333, 0.5, 0.3426], ["H", 0.0, 0.8333, 0.3426], ["H", 1.0, 0.3333, 0.3426], ["Ga", 0.0055, 0.4987, 0.0026], ["Ga", 0.1657, 0.8357, 0.9997], ["Ga", 0.0003, 0.9968, 0.998], ["Ga", 0.1692, 0.3304, 0.9996], ["Ga", 0.3324, 0.6695, 0.9996], ["Ga", 0.3349, 0.1671, 0.0079], ["Ga", 0.5046, 0.5007, 0.9994], ["Ga", 0.6623, 0.8299, 0.999], ["Ga", 0.5004, 0.9973, 0.0002], ["Ga", 0.6649, 0.3214, 0.0006], ["Ga", 0.8336, 0.6525, 0.9961], ["Ga", 0.8366, 0.1697, 0.0038], ["N", 0.1703, 0.6715, 0.0147], ["N", 0.3341, 0.9993, 0.0142], ["N", 0.1647, 0.1621, 0.0145], ["N", 0.3359, 0.5018, 0.0115], ["N", 0.4978, 0.8309, 0.0145], ["N", 0.5016, 0.3335, 0.0151], ["N", 0.6736, 0.6673, 0.0121], ["N", 0.834, 0.9977, 0.0121], ["N", 0.6641, 0.1594, 0.0156], ["N", 0.8322, 0.4908, 0.0138], ["N", 0.9931, 0.8267, 0.0122], ["N", 0.0098, 0.3354, 0.0157], ["Ga", 0.168, 0.6678, 0.056], ["Ga", 0.3335, 0.998, 0.0565], ["Ga", 0.1645, 0.1659, 0.0565], ["Ga", 0.3339, 0.5007, 0.0547], ["Ga", 0.4998, 0.8329, 0.0557], ["Ga", 0.5019, 0.3352, 0.0567], ["Ga", 0.6689, 0.6674, 0.0545], ["Ga", 0.8332, 0.9987, 0.055], ["Ga", 0.6657, 0.1659, 0.0565], ["Ga", 0.8331, 0.4996, 0.0554], ["Ga", 0.9981, 0.8317, 0.0545], ["Ga", 0.0019, 0.3343, 0.0567], ["N", 0.0, 0.5, 0.0693], ["N", 0.1667, 0.8333, 0.0693], ["N", 0.0, 0.0, 0.0693], ["N", 0.1667, 0.3333, 0.0693], ["N", 0.3333, 0.6667, 0.0693], ["N", 0.3333, 0.1667, 0.0693], ["N", 0.5, 0.5, 0.0693], ["N", 0.6667, 0.8333, 0.0693], ["N", 0.5, 0.0, 0.0693], ["N", 0.6667, 0.3333, 0.0693], ["N", 0.8333, 0.6667, 0.0693], ["N", 0.8333, 0.1667, 0.0693], ["Ga", 0.0, 0.5, 0.1112], ["Ga", 0.1667, 0.8333, 0.1112], ["Ga", 0.0, 0.0, 0.1112], ["Ga", 0.1667, 0.3333, 0.1112], ["Ga", 0.3333, 0.6667, 0.1112], ["Ga", 0.3333, 0.1667, 0.1112], ["Ga", 0.5, 0.5, 0.1112], ["Ga", 0.6667, 0.8333, 0.1112], ["Ga", 0.5, 0.0, 0.1112], ["Ga", 0.6667, 0.3333, 0.1112], ["Ga", 0.8333, 0.6667, 0.1112], ["Ga", 0.8333, 0.1667, 0.1112], ["N", 0.1667, 0.6667, 0.1249], ["N", 0.3333, 1.0, 0.1249], ["N", 0.1667, 0.1667, 0.1249], ["N", 0.3333, 0.5, 0.1249], ["N", 0.5, 0.8333, 0.1249], ["N", 0.5, 0.3333, 0.1249], ["N", 0.6667, 0.6667, 0.1249], ["N", 0.8333, 1.0, 0.1249], ["N", 0.6667, 0.1667, 0.1249], ["N", 0.8333, 0.5, 0.1249], ["N", 0.0, 0.8333, 0.1249], ["N", 1.0, 0.3333, 0.1249], ["Ga", 0.1667, 0.6667, 0.1668], ["Ga", 0.3333, 1.0, 0.1668], ["Ga", 0.1667, 0.1667, 0.1668], ["Ga", 0.3333, 0.5, 0.1668], ["Ga", 0.5, 0.8333, 0.1668], ["Ga", 0.5, 0.3333, 0.1668], ["Ga", 0.6667, 0.6667, 0.1668], ["Ga", 0.8333, 1.0, 0.1668], ["Ga", 0.6667, 0.1667, 0.1668], ["Ga", 0.8333, 0.5, 0.1668], ["Ga", 0.0, 0.8333, 0.1668], ["Ga", 1.0, 0.3333, 0.1668], ["N", 0.0, 0.5, 0.1805], ["N", 0.1667, 0.8333, 0.1805], ["N", 0.0, 0.0, 0.1805], ["N", 0.1667, 0.3333, 0.1805], ["N", 0.3333, 0.6667, 0.1805], ["N", 0.3333, 0.1667, 0.1805], ["N", 0.5, 0.5, 0.1805], ["N", 0.6667, 0.8333, 0.1805], ["N", 0.5, 0.0, 0.1805], ["N", 0.6667, 0.3333, 0.1805], ["N", 0.8333, 0.6667, 0.1805], ["N", 0.8333, 0.1667, 0.1805], ["Ga", 0.0, 0.5, 0.2223], ["Ga", 0.1667, 0.8333, 0.2223], ["Ga", 0.0, 0.0, 0.2223], ["Ga", 0.1667, 0.3333, 0.2223], ["Ga", 0.3333, 0.6667, 0.2223], ["Ga", 0.3333, 0.1667, 0.2223], ["Ga", 0.5, 0.5, 0.2223], ["Ga", 0.6667, 0.8333, 0.2223], ["Ga", 0.5, 0.0, 0.2223], ["Ga", 0.6667, 0.3333, 0.2223], ["Ga", 0.8333, 0.6667, 0.2223], ["Ga", 0.8333, 0.1667, 0.2223], ["N", 0.1667, 0.6667, 0.236], ["N", 0.3333, 1.0, 0.236], ["N", 0.1667, 0.1667, 0.236], ["N", 0.3333, 0.5, 0.236], ["N", 0.5, 0.8333, 0.236], ["N", 0.5, 0.3333, 0.236], ["N", 0.6667, 0.6667, 0.236], ["N", 0.8333, 1.0, 0.236], ["N", 0.6667, 0.1667, 0.236], ["N", 0.8333, 0.5, 0.236], ["N", 0.0, 0.8333, 0.236], ["N", 1.0, 0.3333, 0.236], ["H", 0.3333, 1.0, 0.2579], ["H", 0.1667, 0.1667, 0.2579], ["H", 0.3333, 0.5, 0.2579], ["H", 0.5, 0.8333, 0.2579], ["H", 0.6667, 0.6667, 0.2579], ["H", 0.6667, 0.1667, 0.2579], ["H", 0.8333, 0.5, 0.2579], ["H", 0.0, 0.8333, 0.2579], ["H", 1.0, 0.3333, 0.2579], ["O", 0.8367, 0.4873, 0.6723], ["O", 0.7408, 0.4271, 0.7213], ["O", 0.0707, 0.6502, 0.9188], ["N", 0.676, 0.9708, 0.6721], ["N", 0.0701, 0.3033, 0.8128], ["O", 0.3698, 0.7486, 0.857], ["Si", 0.096, 0.2703, 0.7783], ["Si", 0.8021, 0.5257, 0.7902], ["O", 0.42, 0.052, 0.8625], ["Si", 0.6705, 0.0451, 0.7446], ["O", 0.6758, 0.6732, 0.7281], ["N", 0.3978, 0.3212, 0.8791], ["N", 0.5026, 0.6915, 0.6865], ["N", 0.5249, 0.9014, 0.7277], ["O", 0.0535, 0.5492, 0.9641], ["Si", 0.7959, 0.9079, 0.8628], ["O", 0.7895, 0.6478, 0.639], ["O", 0.2593, 0.3926, 0.7709], ["O", 0.6533, 0.0609, 0.8729], ["O", 0.3485, 0.8484, 0.7766], ["Si", 0.7969, 0.6277, 0.8533], ["N", 0.8952, 0.5854, 0.8748], ["Si", 0.8658, 0.2499, 0.9356], ["Be", 0.2121, 0.3763, 0.8326], ["O", 0.1027, 0.2675, 0.6388], ["O", 0.2455, 0.8269, 0.728], ["Si", 0.5284, 0.3016, 0.8943], ["O", 0.5134, 0.6332, 0.7721], ["N", 0.1555, 0.8363, 0.9594], ["O", 0.3115, 0.6358, 0.7446], ["O", 0.0127, 0.2725, 0.6886], ["N", 0.3362, 0.1454, 0.6438], ["O", 0.1113, 0.5383, 0.8628], ["O", 0.9006, 0.2994, 0.8581], ["O", 0.9863, 0.4563, 0.7134], ["O", 0.1863, 0.0626, 0.8625], ["Si", 0.1414, 0.018, 0.7634], ["O", 0.9308, 0.6118, 0.7686], ["N", 0.4957, 0.9909, 0.9592], ["Si", 0.4619, 0.4835, 0.8625], ["Be", 0.1793, 0.7049, 0.9495], ["N", 0.8091, 0.2303, 0.6413], ["Si", 0.8999, 0.9609, 0.7607], ["N", 0.5181, 0.8477, 0.9096], ["O", 0.1744, 0.1653, 0.9121], ["O", 0.7998, 0.9634, 0.8963], ["Si", 0.5526, 0.5886, 0.7054], ["O", 0.9718, 0.2034, 0.9241], ["Si", 0.0321, 0.7236, 0.8908], ["O", 0.1367, 0.6945, 0.68], ["O", 0.1096, 0.8561, 0.7776], ["Si", 0.1889, 0.9949, 0.654], ["O", 0.2565, 0.474, 0.6714], ["Si", 0.1291, 0.7995, 0.7043], ["N", 0.6141, 0.3613, 0.6373], ["Si", 0.2219, 0.2055, 0.879], ["N", 0.7822, 0.005, 0.7576], ["Si", 0.0947, 0.3832, 0.661], ["N", 0.0175, 0.9325, 0.7383], ["Si", 0.5858, 0.1395, 0.857], ["O", 0.6267, 0.5426, 0.8565], ["O", 0.3664, 0.4642, 0.8353], ["O", 0.63, 0.2912, 0.8704], ["Si", 0.2584, 0.9726, 0.8535], ["O", 0.6346, 0.1447, 0.8249], ["O", 0.1788, 0.9463, 0.687], ["O", 0.7049, 0.1263, 0.9246], ["O", 0.4778, 0.1619, 0.9151], ["O", 0.5404, 0.4938, 0.9618], ["Be", 0.0426, 0.1274, 0.6533], ["O", 0.2119, 0.8598, 0.6376], ["Si", 0.4876, 0.8377, 0.9465], ["Si", 0.9396, 0.5393, 0.9404], ["O", 0.8781, 0.3917, 0.9231], ["O", 0.1754, 0.6973, 0.8164], ["O", 0.6101, 0.8191, 0.9612], ["Si", 0.2054, 0.6904, 0.8507], ["Si", 0.6535, 0.2605, 0.7132], ["O", 0.1338, 0.2689, 0.8619], ["Si", 0.3995, 0.6, 0.6587], ["N", 0.6207, 0.2936, 0.961], ["O", 0.3331, 0.6908, 0.6395], ["Si", 0.4699, 0.1633, 0.7609], ["N", 0.965, 0.6969, 0.7174], ["Si", 0.6669, 0.6575, 0.7634], ["O", 0.5292, 0.0696, 0.6362], ["Si", 0.3626, 0.8024, 0.744], ["Si", 0.6481, 0.4543, 0.9476], ["Si", 0.6443, 0.2224, 0.7957], ["O", 0.6065, 0.513, 0.6827], ["O", 0.304, 0.0894, 0.7596], ["O", 0.269, 0.9638, 0.8189], ["Si", 0.2666, 0.7726, 0.6587], ["O", 0.885, 0.0511, 0.8443], ["Si", 0.5064, 0.1998, 0.6518], ["Si", 0.943, 0.2937, 0.7199], ["N", 0.5904, 0.1078, 0.7677], ["Be", 0.9516, 0.4566, 0.8653], ["O", 0.7861, 0.3719, 0.7942], ["O", 0.8298, 0.6017, 0.8209], ["O", 0.6237, 0.4379, 0.9135], ["Be", 0.8817, 0.3907, 0.6518], ["N", 0.0285, 0.0118, 0.9566], ["O", 0.8497, 0.7973, 0.8581], ["O", 0.3985, 0.8666, 0.6782], ["Si", 0.7056, 0.5075, 0.6575], ["O", 0.0169, 0.2873, 0.7493], ["N", 0.0433, 0.4797, 0.6422], ["Si", 0.6726, 0.1087, 0.6604], ["O", 0.3295, 0.7128, 0.9578], ["N", 0.8219, 0.5797, 0.9551], ["N", 0.0441, 0.9957, 0.6427], ["Si", 0.067, 0.8958, 0.9421], ["Si", 0.3703, 0.5317, 0.7539], ["O", 0.4785, 0.5621, 0.6352], ["O", 0.513, 0.2518, 0.7909], ["O", 0.8557, 0.2483, 0.969], ["Si", 0.9539, 0.7588, 0.7528], ["Si", 0.6729, 0.9952, 0.9013], ["O", 0.5084, 0.2237, 0.729], ["Si", 0.9763, 0.2238, 0.8431], ["O", 0.6266, 0.8188, 0.8579], ["N", 0.7626, 0.1946, 0.7221], ["N", 0.5966, 0.1909, 0.6804], ["Si", 0.2252, 0.8349, 0.7971], ["O", 0.4492, 0.5902, 0.8854], ["O", 0.1735, 0.2984, 0.9614], ["N", 0.1706, 0.8096, 0.8681], ["O", 0.6656, 0.5177, 0.7751], ["Si", 0.8919, 0.5276, 0.7074], ["Si", 0.5387, 0.8639, 0.6917], ["O", 0.0179, 0.8452, 0.9098], ["N", 0.061, 0.0984, 0.7782], ["Si", 0.4851, 0.747, 0.8778], ["Si", 0.0877, 0.1725, 0.9394], ["O", 0.4185, 0.4813, 0.725], ["Si", 0.5595, 0.1443, 0.9423], ["N", 0.8294, 0.7873, 0.7724]]}, "structure_after_r2scan": {"lattice_angstrom": [[9.567, 5.524, 0.0], [-9.567, 5.524, 0.0], [0.0, 0.0, 46.724]], "sites_fractional": [["Ga", 0.0082, 0.4966, 0.6028], ["Ga", 0.1684, 0.8357, 0.5974], ["Ga", 0.0036, 0.9999, 0.6052], ["Ga", 0.157, 0.3237, 0.5988], ["Ga", 0.3314, 0.6661, 0.5983], ["Ga", 0.3315, 0.1694, 0.6021], ["Ga", 0.4942, 0.501, 0.6002], ["Ga", 0.6684, 0.8358, 0.5974], ["Ga", 0.5028, 0.0112, 0.5979], ["Ga", 0.664, 0.3399, 0.5999], ["Ga", 0.8305, 0.665, 0.6012], ["Ga", 0.8307, 0.1803, 0.6037], ["N", 0.1666, 0.668, 0.5865], ["N", 0.3331, 0.0037, 0.5856], ["N", 0.165, 0.1624, 0.5867], ["N", 0.3234, 0.4963, 0.5862], ["N", 0.5007, 0.8374, 0.5877], ["N", 0.492, 0.3354, 0.5856], ["N", 0.6642, 0.6679, 0.5863], ["N", 0.836, 0.0063, 0.5903], ["N", 0.6673, 0.1746, 0.5849], ["N", 0.8398, 0.5024, 0.5879], ["N", 0.9976, 0.8329, 0.5879], ["N", 0.9971, 0.3308, 0.5855], ["Ga", 0.1652, 0.6656, 0.5447], ["Ga", 0.3337, 0.0018, 0.5444], ["Ga", 0.1671, 0.1658, 0.5454], ["Ga", 0.3316, 0.4983, 0.5447], ["Ga", 0.5, 0.8343, 0.5445], ["Ga", 0.4982, 0.3327, 0.5447], ["Ga", 0.6664, 0.6659, 0.5446], ["Ga", 0.8361, 0.0034, 0.5463], ["Ga", 0.6682, 0.1688, 0.5444], ["Ga", 0.8348, 0.5, 0.5459], ["Ga", 0.9987, 0.8337, 0.5456], ["Ga", 0.9991, 0.333, 0.5448], ["N", 0.0, 0.5, 0.5312], ["N", 0.1667, 0.8333, 0.5312], ["N", 0.0, 0.0, 0.5312], ["N", 0.1667, 0.3333, 0.5312], ["N", 0.3333, 0.6667, 0.5312], ["N", 0.3333, 0.1667, 0.5312], ["N", 0.5, 0.5, 0.5312], ["N", 0.6667, 0.8333, 0.5312], ["N", 0.5, 0.0, 0.5312], ["N", 0.6667, 0.3333, 0.5312], ["N", 0.8333, 0.6667, 0.5312], ["N", 0.8333, 0.1667, 0.5312], ["Ga", 0.0, 0.5, 0.4893], ["Ga", 0.1667, 0.8333, 0.4893], ["Ga", 0.0, 0.0, 0.4893], ["Ga", 0.1667, 0.3333, 0.4893], ["Ga", 0.3333, 0.6667, 0.4893], ["Ga", 0.3333, 0.1667, 0.4893], ["Ga", 0.5, 0.5, 0.4893], ["Ga", 0.6667, 0.8333, 0.4893], ["Ga", 0.5, 0.0, 0.4893], ["Ga", 0.6667, 0.3333, 0.4893], ["Ga", 0.8333, 0.6667, 0.4893], ["Ga", 0.8333, 0.1667, 0.4893], ["N", 0.1667, 0.6667, 0.4756], ["N", 0.3333, 1.0, 0.4756], ["N", 0.1667, 0.1667, 0.4756], ["N", 0.3333, 0.5, 0.4756], ["N", 0.5, 0.8333, 0.4756], ["N", 0.5, 0.3333, 0.4756], ["N", 0.6667, 0.6667, 0.4756], ["N", 0.8333, 1.0, 0.4756], ["N", 0.6667, 0.1667, 0.4756], ["N", 0.8333, 0.5, 0.4756], ["N", 0.0, 0.8333, 0.4756], ["N", 1.0, 0.3333, 0.4756], ["Ga", 0.1667, 0.6667, 0.4337], ["Ga", 0.3333, 1.0, 0.4337], ["Ga", 0.1667, 0.1667, 0.4337], ["Ga", 0.3333, 0.5, 0.4337], ["Ga", 0.5, 0.8333, 0.4337], ["Ga", 0.5, 0.3333, 0.4337], ["Ga", 0.6667, 0.6667, 0.4337], ["Ga", 0.8333, 1.0, 0.4337], ["Ga", 0.6667, 0.1667, 0.4337], ["Ga", 0.8333, 0.5, 0.4337], ["Ga", 0.0, 0.8333, 0.4337], ["Ga", 1.0, 0.3333, 0.4337], ["N", 0.0, 0.5, 0.42], ["N", 0.1667, 0.8333, 0.42], ["N", 0.0, 0.0, 0.42], ["N", 0.1667, 0.3333, 0.42], ["N", 0.3333, 0.6667, 0.42], ["N", 0.3333, 0.1667, 0.42], ["N", 0.5, 0.5, 0.42], ["N", 0.6667, 0.8333, 0.42], ["N", 0.5, 0.0, 0.42], ["N", 0.6667, 0.3333, 0.42], ["N", 0.8333, 0.6667, 0.42], ["N", 0.8333, 0.1667, 0.42], ["Ga", 0.0, 0.5, 0.3782], ["Ga", 0.1667, 0.8333, 0.3782], ["Ga", 0.0, 0.0, 0.3782], ["Ga", 0.1667, 0.3333, 0.3782], ["Ga", 0.3333, 0.6667, 0.3782], ["Ga", 0.3333, 0.1667, 0.3782], ["Ga", 0.5, 0.5, 0.3782], ["Ga", 0.6667, 0.8333, 0.3782], ["Ga", 0.5, 0.0, 0.3782], ["Ga", 0.6667, 0.3333, 0.3782], ["Ga", 0.8333, 0.6667, 0.3782], ["Ga", 0.8333, 0.1667, 0.3782], ["N", 0.1667, 0.6667, 0.3645], ["N", 0.3333, 1.0, 0.3645], ["N", 0.1667, 0.1667, 0.3645], ["N", 0.3333, 0.5, 0.3645], ["N", 0.5, 0.8333, 0.3645], ["N", 0.5, 0.3333, 0.3645], ["N", 0.6667, 0.6667, 0.3645], ["N", 0.8333, 1.0, 0.3645], ["N", 0.6667, 0.1667, 0.3645], ["N", 0.8333, 0.5, 0.3645], ["N", 0.0, 0.8333, 0.3645], ["N", 1.0, 0.3333, 0.3645], ["H", 0.3333, 1.0, 0.3426], ["H", 0.1667, 0.1667, 0.3426], ["H", 0.3333, 0.5, 0.3426], ["H", 0.5, 0.8333, 0.3426], ["H", 0.6667, 0.6667, 0.3426], ["H", 0.6667, 0.1667, 0.3426], ["H", 0.8333, 0.5, 0.3426], ["H", 0.0, 0.8333, 0.3426], ["H", 1.0, 0.3333, 0.3426], ["Ga", 0.0061, 0.4995, 0.0023], ["Ga", 0.1665, 0.8366, 0.9995], ["Ga", 0.0021, 0.9977, 0.9976], ["Ga", 0.17, 0.3307, 0.9993], ["Ga", 0.3335, 0.6706, 0.9991], ["Ga", 0.3364, 0.1685, 0.0071], ["Ga", 0.5056, 0.5012, 0.9992], ["Ga", 0.6629, 0.8304, 0.999], ["Ga", 0.5011, 0.9979, 0.9998], ["Ga", 0.6659, 0.322, 0.0004], ["Ga", 0.834, 0.6524, 0.9957], ["Ga", 0.8379, 0.1709, 0.0036], ["N", 0.1713, 0.6722, 0.0145], ["N", 0.3351, 0.0004, 0.0142], ["N", 0.166, 0.1628, 0.0144], ["N", 0.3369, 0.5026, 0.0114], ["N", 0.4984, 0.8317, 0.0145], ["N", 0.5028, 0.3346, 0.0151], ["N", 0.6744, 0.6681, 0.0122], ["N", 0.8354, 0.9987, 0.012], ["N", 0.6653, 0.16, 0.0155], ["N", 0.8333, 0.4916, 0.0139], ["N", 0.9939, 0.8273, 0.0122], ["N", 0.011, 0.3366, 0.0156], ["Ga", 0.1681, 0.668, 0.0557], ["Ga", 0.3336, 0.9983, 0.0562], ["Ga", 0.1647, 0.166, 0.0562], ["Ga", 0.334, 0.501, 0.0545], ["Ga", 0.4996, 0.833, 0.0556], ["Ga", 0.5018, 0.3352, 0.0565], ["Ga", 0.6691, 0.6675, 0.0543], ["Ga", 0.8334, 0.9988, 0.0548], ["Ga", 0.6657, 0.1659, 0.0563], ["Ga", 0.8332, 0.4997, 0.0553], ["Ga", 0.9979, 0.8317, 0.0543], ["Ga", 0.0021, 0.3347, 0.0564], ["N", 0.0, 0.5, 0.0693], ["N", 0.1667, 0.8333, 0.0693], ["N", 0.0, 0.0, 0.0693], ["N", 0.1667, 0.3333, 0.0693], ["N", 0.3333, 0.6667, 0.0693], ["N", 0.3333, 0.1667, 0.0693], ["N", 0.5, 0.5, 0.0693], ["N", 0.6667, 0.8333, 0.0693], ["N", 0.5, 0.0, 0.0693], ["N", 0.6667, 0.3333, 0.0693], ["N", 0.8333, 0.6667, 0.0693], ["N", 0.8333, 0.1667, 0.0693], ["Ga", 0.0, 0.5, 0.1112], ["Ga", 0.1667, 0.8333, 0.1112], ["Ga", 0.0, 0.0, 0.1112], ["Ga", 0.1667, 0.3333, 0.1112], ["Ga", 0.3333, 0.6667, 0.1112], ["Ga", 0.3333, 0.1667, 0.1112], ["Ga", 0.5, 0.5, 0.1112], ["Ga", 0.6667, 0.8333, 0.1112], ["Ga", 0.5, 0.0, 0.1112], ["Ga", 0.6667, 0.3333, 0.1112], ["Ga", 0.8333, 0.6667, 0.1112], ["Ga", 0.8333, 0.1667, 0.1112], ["N", 0.1667, 0.6667, 0.1249], ["N", 0.3333, 1.0, 0.1249], ["N", 0.1667, 0.1667, 0.1249], ["N", 0.3333, 0.5, 0.1249], ["N", 0.5, 0.8333, 0.1249], ["N", 0.5, 0.3333, 0.1249], ["N", 0.6667, 0.6667, 0.1249], ["N", 0.8333, 1.0, 0.1249], ["N", 0.6667, 0.1667, 0.1249], ["N", 0.8333, 0.5, 0.1249], ["N", 0.0, 0.8333, 0.1249], ["N", 1.0, 0.3333, 0.1249], ["Ga", 0.1667, 0.6667, 0.1668], ["Ga", 0.3333, 1.0, 0.1668], ["Ga", 0.1667, 0.1667, 0.1668], ["Ga", 0.3333, 0.5, 0.1668], ["Ga", 0.5, 0.8333, 0.1668], ["Ga", 0.5, 0.3333, 0.1668], ["Ga", 0.6667, 0.6667, 0.1668], ["Ga", 0.8333, 1.0, 0.1668], ["Ga", 0.6667, 0.1667, 0.1668], ["Ga", 0.8333, 0.5, 0.1668], ["Ga", 0.0, 0.8333, 0.1668], ["Ga", 1.0, 0.3333, 0.1668], ["N", 0.0, 0.5, 0.1805], ["N", 0.1667, 0.8333, 0.1805], ["N", 0.0, 0.0, 0.1805], ["N", 0.1667, 0.3333, 0.1805], ["N", 0.3333, 0.6667, 0.1805], ["N", 0.3333, 0.1667, 0.1805], ["N", 0.5, 0.5, 0.1805], ["N", 0.6667, 0.8333, 0.1805], ["N", 0.5, 0.0, 0.1805], ["N", 0.6667, 0.3333, 0.1805], ["N", 0.8333, 0.6667, 0.1805], ["N", 0.8333, 0.1667, 0.1805], ["Ga", 0.0, 0.5, 0.2223], ["Ga", 0.1667, 0.8333, 0.2223], ["Ga", 0.0, 0.0, 0.2223], ["Ga", 0.1667, 0.3333, 0.2223], ["Ga", 0.3333, 0.6667, 0.2223], ["Ga", 0.3333, 0.1667, 0.2223], ["Ga", 0.5, 0.5, 0.2223], ["Ga", 0.6667, 0.8333, 0.2223], ["Ga", 0.5, 0.0, 0.2223], ["Ga", 0.6667, 0.3333, 0.2223], ["Ga", 0.8333, 0.6667, 0.2223], ["Ga", 0.8333, 0.1667, 0.2223], ["N", 0.1667, 0.6667, 0.236], ["N", 0.3333, 1.0, 0.236], ["N", 0.1667, 0.1667, 0.236], ["N", 0.3333, 0.5, 0.236], ["N", 0.5, 0.8333, 0.236], ["N", 0.5, 0.3333, 0.236], ["N", 0.6667, 0.6667, 0.236], ["N", 0.8333, 1.0, 0.236], ["N", 0.6667, 0.1667, 0.236], ["N", 0.8333, 0.5, 0.236], ["N", 0.0, 0.8333, 0.236], ["N", 1.0, 0.3333, 0.236], ["H", 0.3333, 1.0, 0.2579], ["H", 0.1667, 0.1667, 0.2579], ["H", 0.3333, 0.5, 0.2579], ["H", 0.5, 0.8333, 0.2579], ["H", 0.6667, 0.6667, 0.2579], ["H", 0.6667, 0.1667, 0.2579], ["H", 0.8333, 0.5, 0.2579], ["H", 0.0, 0.8333, 0.2579], ["H", 1.0, 0.3333, 0.2579], ["O", 0.8369, 0.4886, 0.6715], ["O", 0.751, 0.4219, 0.7214], ["O", 0.0742, 0.652, 0.9189], ["N", 0.6727, 0.9685, 0.6704], ["N", 0.0743, 0.2998, 0.8118], ["O", 0.3762, 0.7507, 0.857], ["Si", 0.0997, 0.266, 0.7771], ["Si", 0.8073, 0.5223, 0.7904], ["O", 0.4266, 0.0537, 0.8635], ["Si", 0.6763, 0.0398, 0.7441], ["O", 0.6766, 0.6721, 0.7276], ["N", 0.4022, 0.3217, 0.8786], ["N", 0.5029, 0.6915, 0.6861], ["N", 0.5272, 0.9, 0.7273], ["O", 0.0539, 0.5507, 0.9641], ["Si", 0.8021, 0.9092, 0.8629], ["O", 0.7875, 0.649, 0.639], ["O", 0.2627, 0.3909, 0.7705], ["O", 0.6617, 0.0652, 0.8733], ["O", 0.3554, 0.8465, 0.7768], ["Si", 0.8007, 0.6277, 0.8533], ["N", 0.8988, 0.5865, 0.8752], ["Si", 0.8683, 0.2507, 0.9352], ["Be", 0.2185, 0.3729, 0.8307], ["O", 0.1091, 0.2732, 0.638], ["O", 0.2484, 0.8261, 0.7283], ["Si", 0.5327, 0.3029, 0.8936], ["O", 0.5175, 0.6275, 0.7718], ["N", 0.1576, 0.8382, 0.9595], ["O", 0.3149, 0.6343, 0.7445], ["O", 0.0145, 0.2501, 0.6854], ["N", 0.3341, 0.146, 0.644], ["O", 0.1174, 0.5412, 0.8644], ["O", 0.9077, 0.3016, 0.8575], ["O", 0.9871, 0.4389, 0.7073], ["O", 0.192, 0.0626, 0.8625], ["Si", 0.1488, 0.0128, 0.7635], ["O", 0.9403, 0.6079, 0.7699], ["N", 0.4978, 0.9916, 0.9591], ["Si", 0.4658, 0.4839, 0.8618], ["Be", 0.1804, 0.7064, 0.9492], ["N", 0.8082, 0.2304, 0.641], ["Si", 0.9077, 0.9564, 0.7592], ["N", 0.5221, 0.8482, 0.9096], ["O", 0.1787, 0.1672, 0.9118], ["O", 0.8051, 0.9639, 0.8967], ["Si", 0.5531, 0.5888, 0.7052], ["O", 0.9756, 0.2061, 0.9238], ["Si", 0.0368, 0.725, 0.8904], ["O", 0.1362, 0.696, 0.6805], ["O", 0.1156, 0.8533, 0.7789], ["Si", 0.1841, 0.9989, 0.6551], ["O", 0.2528, 0.4774, 0.6727], ["Si", 0.1293, 0.8011, 0.7054], ["N", 0.6118, 0.363, 0.6372], ["Si", 0.2265, 0.2063, 0.8784], ["N", 0.7923, 0.0028, 0.7552], ["Si", 0.0957, 0.3846, 0.6601], ["N", 0.0283, 0.9229, 0.7382], ["Si", 0.5917, 0.1408, 0.857], ["O", 0.631, 0.5436, 0.8568], ["O", 0.3718, 0.4641, 0.8344], ["O", 0.6368, 0.2933, 0.8702], ["Si", 0.266, 0.9736, 0.8537], ["O", 0.6374, 0.1403, 0.825], ["O", 0.1801, 0.9475, 0.6875], ["O", 0.7076, 0.1258, 0.9249], ["O", 0.4819, 0.1641, 0.9149], ["O", 0.5419, 0.4938, 0.9619], ["Be", 0.0366, 0.1405, 0.6582], ["O", 0.2082, 0.8614, 0.6379], ["Si", 0.4899, 0.8385, 0.9461], ["Si", 0.9411, 0.5408, 0.9399], ["O", 0.8795, 0.3923, 0.9231], ["O", 0.1813, 0.6958, 0.817], ["O", 0.6103, 0.8186, 0.9616], ["Si", 0.2114, 0.6909, 0.8512], ["Si", 0.6579, 0.2565, 0.7132], ["O", 0.1393, 0.2693, 0.8612], ["Si", 0.3955, 0.6005, 0.6591], ["N", 0.6214, 0.2935, 0.961], ["O", 0.3288, 0.6904, 0.6396], ["Si", 0.4773, 0.1604, 0.761], ["N", 0.9677, 0.6867, 0.7182], ["Si", 0.6717, 0.6535, 0.7628], ["O", 0.5281, 0.0721, 0.6359], ["Si", 0.3661, 0.801, 0.7439], ["Si", 0.649, 0.4542, 0.9474], ["Si", 0.6503, 0.2191, 0.7957], ["O", 0.6056, 0.5111, 0.6826], ["O", 0.3114, 0.0835, 0.7597], ["O", 0.2798, 0.9635, 0.8193], ["Si", 0.2642, 0.7749, 0.659], ["O", 0.8905, 0.0519, 0.8445], ["Si", 0.5046, 0.2013, 0.6521], ["Si", 0.9434, 0.279, 0.7179], ["N", 0.5997, 0.1064, 0.7674], ["Be", 0.9577, 0.4578, 0.8651], ["O", 0.7916, 0.369, 0.7951], ["O", 0.8309, 0.599, 0.8209], ["O", 0.6267, 0.4384, 0.9133], ["Be", 0.8798, 0.3906, 0.6517], ["N", 0.0326, 0.0146, 0.9564], ["O", 0.8545, 0.7976, 0.8582], ["O", 0.3985, 0.8672, 0.6779], ["Si", 0.705, 0.5085, 0.6576], ["O", 0.0246, 0.2847, 0.7469], ["N", 0.041, 0.4797, 0.642], ["Si", 0.67, 0.1083, 0.6599], ["O", 0.3308, 0.7142, 0.9577], ["N", 0.8227, 0.5792, 0.9552], ["N", 0.0416, 0.0065, 0.645], ["Si", 0.0719, 0.8993, 0.9416], ["Si", 0.3736, 0.5297, 0.7536], ["O", 0.4705, 0.5592, 0.6353], ["O", 0.5189, 0.2483, 0.791], ["O", 0.8592, 0.248, 0.9687], ["Si", 0.9593, 0.7514, 0.7536], ["Si", 0.6774, 0.9949, 0.9012], ["O", 0.5148, 0.2229, 0.7293], ["Si", 0.9822, 0.2248, 0.8424], ["O", 0.6326, 0.8214, 0.8584], ["N", 0.7645, 0.1861, 0.7204], ["N", 0.5972, 0.192, 0.6801], ["Si", 0.2331, 0.8336, 0.7975], ["O", 0.4521, 0.5894, 0.885], ["O", 0.1764, 0.299, 0.9613], ["N", 0.1772, 0.8111, 0.8684], ["O", 0.6733, 0.514, 0.7739], ["Si", 0.8983, 0.5214, 0.7062], ["Si", 0.5386, 0.8635, 0.6913], ["O", 0.0229, 0.8471, 0.9095], ["N", 0.0672, 0.0958, 0.7764], ["Si", 0.4898, 0.7467, 0.8777], ["Si", 0.0916, 0.175, 0.9388], ["O", 0.4189, 0.4793, 0.7243], ["Si", 0.5626, 0.145, 0.9419], ["N", 0.8343, 0.7831, 0.7714]]}, "definitions": "The barrier for holes is the channel's valence edge less the insulator's, and that for electrons is the insulator's conduction edge less the channel's. By our own rule, the glass's valence edge passes over one filled level for every 20 anions, which in oxides usually puts it 0.2 to 0.7 eV under the highest, and with nitrogen can put it further. Its conduction edge passes over up to as many empty levels that are spread over fewer than ten atoms.", "notes_on_the_results": {"why_null": "Most of this design's stacks have no gap, so charge can cross their interfaces and pin the line-up. The mean barriers are left null, as are those of each stack with no gap."}, "run_times": ["r²SCAN and HSE06 on the channel's crystal (4 atoms): 11 s on 16 vCPUs (Intel Xeon).", "melt, quench and vibrations of the glass with PET-MAD, 6 runs (127 atoms): 2,268 to 2,309 s each on 4 vCPUs (AMD EPYC).", "r²SCAN relaxation of the glass in the DFT code, 6 runs (127 atoms): 237 to 465 s each on 16 vCPUs (Intel Xeon).", "levels of the glass in the DFT code, once with HSE06 and twice with dielectric-dependent PBE0, 6 runs (127 atoms): 302 to 449 s each on 16 vCPUs (Intel Xeon).", "melt and quench of the insulator on the channel with PET-MAD, 10 runs (306 atoms): 873 to 1,960 s each on 16 vCPUs (AMD EPYC, Intel Xeon).", "r²SCAN relaxation of the stack in the DFT code, 10 runs (396 atoms): 443 to 1,094 s each on 16 vCPUs (Intel Xeon)."]}